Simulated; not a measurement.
{"formula": "Sc4TiPd5", "space_group": "P4/mmm", "property": "a calculation that gave no result", "of": {"calculation": "magnetocrystalline anisotropy", "settings": {"functional": "r2SCAN", "self-consistent": false}}, "method": {"name": "magnetocrystalline anisotropy, for the crystal as relaxed in r²SCAN", "program": "dft"}, "notes": ["The remaining notes are on the crystal's structure and ground state.", "r²SCAN can give a metal moments that are too large, or that the real one lacks, and can choose the wrong order."], "caution": "The crystal's structure or ground state is in some doubt; see the notes after the results.", "structure": {"cell": {"a": 3.276, "c": 16.264}, "sites": [["Sc", "2g", 0, 0, 0.1941], ["Sc", "2g", 0, 0, 0.3978], ["Ti", "1a", 0, 0, 0], ["Pd", "1d", 0.5, 0.5, 0.5], ["Pd", "2h", 0.5, 0.5, 0.0896], ["Pd", "2h", 0.5, 0.5, 0.2954]], "relaxed_in": "r²SCAN", "starting_structure": "a calculated one from the Alexandria database"}, "ground_state": {"method": "r²SCAN", "program": "dft", "energy_above_hull_meV_per_atom": 31, "magnetic_order": "ferromagnetic", "kind_of_order_is_decided_in_this_method": false}, "notes_on_the_results": {"notes": ["The anisotropy is not settled, since the spins' response to spin–orbit coupling could not be solved.", "The remaining notes are on the crystal's structure and ground state.", "The magnetic order is undecided, since the lowest states are too close to rank with confidence."]}, "run_times": {"this_calculation": ["r²SCAN single point with force-theorem magnetic anisotropy (10 atoms, 363 k-points, spin-polarised): 27 s on 16 vCPUs (AMD EPYC).", "pymatgen, Ewald sums of magnetic dipoles: 1 s on 4 vCPUs (Intel Xeon).", "r²SCAN single point with force-theorem magnetic anisotropy, stopped by an error (10 atoms, 363 k-points, 2,904-point k-mesh for the non-self-consistent bands, spin-polarised): 94 s on 16 vCPUs (AMD EPYC).", "Together these used 32 vCPU-minutes."]}}